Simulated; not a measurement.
{"formula": "NiPd14Au", "space_group": "Amm2", "property": "Bader charges", "method": {"name": "r²SCAN, with Bader's analysis of the density", "program": "our DFT code", "known_error": "In our tests on over 100 crystals, our DFT code's and VASP's mean charges of an element differed by 0.01 e in the median, and by about 0.3 e at most, in perchlorates, where our DFT code's match a calculation with all the electrons."}, "notes": ["Sites are numbered by element in the order of the structure's list, and are given only where an element's atoms differ by 0.05 e or more.", "A Bader charge is not an oxidation state: in a salt it's usually smaller, and in an alloy it also counts how the atoms share the space.", "Our own script averages the atoms' charges, and gives any maximum of the density on a bond between two like atoms of a non-metal or metalloid to those atoms.", "Electrons between the atoms, as in an electride, count as an atom's unless the density has a maximum there.", "The values leave out spin–orbit coupling.", "The remaining notes are on the crystal's structure and ground state.", "r²SCAN can give a metal moments that are too large, or that the real one lacks, and can choose the wrong order."], "structure": {"cell": {"a": 9.094, "b": 5.509, "c": 9.551}, "sites": [["Ni", "2a", 0, 0, 0], ["Pd", "2b", 0.5, 0, 0.1729], ["Pd", "2b", 0.5, 0, 0.6732], ["Pd", "4c", 0.2467, 0, 0.8406], ["Pd", "4c", 0.2522, 0, 0.3389], ["Pd", "4d", 0, 0.2499, 0.2554], ["Pd", "4e", 0.5, 0.2492, 0.9234], ["Pd", "8f", 0.2481, 0.247, 0.0892], ["Au", "2a", 0, 0, 0.5047]], "relaxed_in": "r²SCAN", "starting_structure": "a calculated one from the Alexandria database"}, "values": {"mean_charges_e": {"Ni": 0.48, "Pd": -0.02, "Au": -0.22}, "charges_of_unlike_sites_e": {"Pd1": 0.0, "Pd2": 0.0, "Pd3": -0.04, "Pd4": 0.01, "Pd5": -0.04, "Pd6": -0.01, "Pd7": -0.02}, "mean_basin_volumes_Å3": {"Ni": 11.3, "Pd": 15.1, "Au": 17.1}}, "ground_state": {"method": "r²SCAN", "program": "our DFT code", "energy_above_hull_meV_per_atom": 29, "magnetic_order": "ferromagnetic"}, "run_times": {"this_property": ["Our DFT code, r²SCAN single point with Bader charges (16 atoms, 1,008 k-points, spin-polarised): 8.2 min on 16 vCPUs (Intel Xeon)."]}}